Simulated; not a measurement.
{"formula": "TlHgF6", "space_group": "P-1", "property": "effective masses", "method": {"name": "r²SCAN+rVV10 without spin–orbit coupling or phonons, as the bare bands' conductivity masses, averaged over each edge's carriers at 300 K", "program": "The DFT code and BoltzTraP2 26.3.1"}, "notes": ["A carrier's mass is the harmonic mean over directions.", "The distance to the next band is the least at one k-point, among the states within 0.1 eV of the edge.", "Spin–orbit coupling on its heavy atoms can change the masses markedly.", "The moments are held in their order, which a real crystal may have lost at 300 K. Another order, even of nearly the same energy, can halve or double a heavy mass.", "Values are capped at 50 mₑ. A heavier mass is only rough, and the interpolation's noise can make it far too light.", "The remaining notes are on the crystal's structure and ground state.", "r²SCAN+rVV10 can choose the wrong magnetic order, or give one to a crystal that really has none."], "caution": "Some of these results are doubtful; see the notes after them.", "values": {"electron_mass_mₑ": 11, "electron_masses_by_direction_mₑ": {"at 12° from [011]": 5.2, "at 7° from [01−1]": 16, "at 5° from the normal to the bc plane": "over 50"}, "electron_density_of_states_mass_mₑ": 12, "effective_density_of_conduction_states_at_300_K_per_cm3": 1.1e+21, "distance_to_the_next_conduction_band_of_its_spin_eV": 2.03, "hole_mass_mₑ": 7.4, "hole_masses_by_direction_mₑ": {"at 11° from [011]": 4.4, "at 24° from [11−1]": 9.8, "at 17° from [1−11]": 13}, "hole_density_of_states_mass_mₑ": 11, "effective_density_of_valence_states_at_300_K_per_cm3": 8.9e+20, "distance_to_the_next_valence_band_of_its_spin_eV": 0.2}, "structure": {"cell": {"a": 4.894, "b": 5.25, "c": 5.916, "alpha": 68.96, "beta": 65.18, "gamma": 63.12}, "sites": [["Tl", "1a", 0, 0, 0], ["Hg", "1h", 0.5, 0.5, 0.5], ["F", "2i", 0.0907, 0.4113, 0.7493], ["F", "2i", 0.2401, 0.9431, 0.2356], ["F", "2i", 0.448, 0.7301, 0.7439]], "relaxed_in": "r²SCAN+rVV10", "starting_structure": "a calculated one from the Alexandria database"}, "ground_state": {"method": "r²SCAN+rVV10", "program": "dft", "energy_above_hull_meV_per_atom": 86, "magnetic_order": "antiferromagnetic"}, "notes_on_the_results": {"notes": ["Electrons: 5.20 mₑ at 12° from [011], 16.3 at 7° from [01−1] and 88 at 5° from the normal to the bc plane, with a harmonic mean of 11.3. Their density-of-states mass, with all bands and valleys, is 12.3 mₑ. At the edge's own wavevector, the next band of its spin lies 3.74 eV higher. Among the states within 0.1 eV of the edge, that vertical distance falls to about 2.03 eV.", "The gap of these bands, 0.79 eV, is well under HSE06's, 1.96, so their edges may be other states than the real ones, or have other shapes.", "The magnetic cell is twice as large as the crystal's primitive cell. That folds the bands, so the next band can be the same one, brought from another wavevector.", "The remaining notes are on the crystal's structure and ground state.", "At its size, the gap in r²SCAN+rVV10 is typically 20 to 40% too narrow, by our tests, and can be under half the real one."], "on_the_method": {"known_error": "We have no test on magnets or on bands as narrow as its electrons' and holes', whose masses depend strongly on the functional, and whose real carriers often hop as small polarons."}}, "run_times": {"this_property": ["r²SCAN+rVV10 single point with band energies, 5 runs (16 atoms, 168 k-points, spin-polarised): from 31 s (bands at 2 k-points) to 58 s (bands at 320 k-points) on 16 vCPUs (Intel Xeon), summing to 3.6 min.", "BoltzTraP2, band interpolation and Boltzmann transport (16 atoms, 6 bands, 413 irreducible k-points): 4 s on 4 vCPUs (AMD EPYC).", "Together these used 58 vCPU-minutes."]}}